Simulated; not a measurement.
{"formula": "HgRu(SO4)2", "space_group": "P-1", "property": "relaxed structure and formation energy", "method": {"name": "r²SCAN", "program": "dft", "known_error": "On oxides and halides in our tests, it missed measured formation enthalpies by 0.07 eV per atom and volumes by 1% on average. Its competing phases and elements may have used any of our builds. Put on one zero, their energies agreed within 0.13 meV per atom in nine of ten, but about one magnetic run in fifty ended in another state."}, "notes": ["DFT took every step of the relaxation. No distortion of lower symmetry was looked for, except any that an order of spins or orbitals brings, so the crystal may be unstable against one.", "The values with spin–orbit coupling rest on a further run, with no atom moved and the spins started along c. All the others leave it out.", "The hull is built from a list of measured and predicted phases of these elements, in the same method. Most of those were relaxed by a learned potential and then loosely by DFT, which in a few left the potential's cell as it was.", "In our tests the cohesive energies of 22 transition metals missed by 0.4 eV per atom on average, and a compound carries its elements' errors in proportion.", "A label such as O1 counts that element's sites, in the structure's order.", "Our list of phases has no other structure of this formula, so none was compared.", "Its gap is called direct or indirect in the zone of the magnetic cell, which is twice as large as the crystal's primitive cell and folds its bands.", "The magnetic orders were compared without spin–orbit coupling, which is strong on Ru, and can change which is lowest.", "r²SCAN can choose the wrong magnetic order, or give one to a crystal that really has none."], "caution": "Some of these results are doubtful; see the notes after them.", "structure": {"cell": {"a": 4.765, "b": 4.823, "c": 8.029, "alpha": 84.32, "beta": 85.13, "gamma": 64.89}, "sites": [["Hg", "1a", 0, 0, 0], ["Ru", "1b", 0, 0, 0.5], ["S", "2i", 0.3768, 0.3777, 0.3029], ["O", "2i", 0.2416, 0.2591, 0.4506], ["O", "2i", 0.2704, 0.7897, 0.6932], ["O", "2i", 0.2879, 0.3423, 0.1422], ["O", "2i", 0.2961, 0.7078, 0.3263]], "relaxed_in": "r²SCAN", "before_relaxation": {"source": "a calculated one from the Alexandria database", "space_group": "C2/m", "cell": {"a": 8.229, "b": 5.221, "c": 8.888, "beta": 97.07}, "sites": [["Hg", "2a", 0, 0, 0], ["Ru", "2c", 0, 0, 0.5], ["S", "4i", 0.3766, 0, 0.6774], ["O", "4i", 0.2482, 0, 0.5412], ["O", "4i", 0.3183, 0, 0.8232], ["O", "8j", 0.0141, 0.2673, 0.3368]]}}, "values": {"formation_energy_eV_per_atom": -1.086, "energy_above_hull_meV_per_atom": 74, "cohesive_energy_eV_per_atom": 4.04, "band_gap_eV": 0.43, "gap_is_direct": false, "least_direct_gap_eV": 0.49, "density_g_per_cm3": 4.94, "volume_Å3_per_atom": 13.84, "magnetic_order": "antiferromagnetic", "kind_of_order_is_decided_in_this_method": true, "net_moment_μB_per_formula_unit": 0.0, "formation_energy_with_spin_orbit_eV_per_atom": -1.079, "band_gap_with_spin_orbit_eV": 0.43, "dimensions_of_bonding": 3, "is_polar": false, "nearest_neighbours_Å": {"S–O": 1.44, "Ru–O": 2.0, "Hg–O": 2.76}, "neighbours": {"Hg": "10 O at 2.76 to 3.24 Å", "Ru": "6 O (2 at 2.00, 2 at 2.02 and 2 at 2.07 Å) [RuO₆ octahedron, angles 85 to 95°]", "S": "4 O at 1.44 to 1.53 Å", "O1": "1 S at 1.48 Å and 1 Ru at 2.02 Å (S–O–Ru 138°)", "O2 and O4": "1 S at 1.50 to 1.53 Å, 1 Ru at 2.00 to 2.07 Å (S–O–Ru 130 to 131°) and 1 Hg at 2.76 to 3.01 Å", "O3": "1 S at 1.44 Å and 3 Hg (1 at 2.91, 1 at 3.02 and 1 at 3.24 Å)"}, "shortest_distances_of_other_pairs_Å": {"Hg–S": 3.59}, "lowest_mixture_of_other_formulas": [{"formula": "RuO(SO4)", "space_group": "C2/c", "share_of_atoms": 0.518, "formation_energy_eV_per_atom": -1.216, "structure_is_from": "our own calculations"}, {"formula": "HgSO4", "space_group": "Pmn2_1", "share_of_atoms": 0.389, "formation_energy_eV_per_atom": -1.135, "structure_is_from": "the Materials Project"}, {"formula": "Hg2SO4", "space_group": "P2/c", "share_of_atoms": 0.065, "formation_energy_eV_per_atom": -1.051, "structure_is_from": "the Materials Project"}, {"formula": "RuS2", "space_group": "Pa-3", "share_of_atoms": 0.028, "formation_energy_eV_per_atom": -0.703, "structure_is_from": "the Materials Project"}], "energy_above_that_mixture_meV_per_atom": 74}, "notes_on_the_results": {"notes": ["The crystal's relaxation began in space group C2/m with 12 atoms in the primitive cell, and didn't keep that symmetry.", "Through its 10 O, Hg shares edges with 6 Hg, 2 Ru and 4 S, and corners with 2 S. Through its 6 O, Ru shares edges with 2 Hg, and corners with 6 S. Through its 4 O, S shares edges with 2 Hg, and corners with 1 Hg and 3 Ru.", "Started from a learned potential's guess instead, DFT relaxes the crystal into another form, which isn't clearly lower.", "The formation energy is relative to solid Hg, hcp Ru, orthorhombic S₈ and O₂ molecules.", "Against the structure on which the magnetic orders were first compared, the lowest one's relaxation strains the crystal by up to 4.0% and shifts atoms by up to 0.29 Å.", "Without a U, the gap in r²SCAN of a compound with moments on an open d shell can be several times too narrow."]}, "run_times": {"relaxation_and_ground_state": ["The learned potential PET-MAD, first guess at the structure, which DFT may not use (12 atoms): 17 s on 4 vCPUs (AMD EPYC).", "r²SCAN single point, 18 runs (12 atoms): from 9 s (75 k-points, spin-polarised, light settings) to 37 s (288 k-points) on 4 vCPUs (Intel Xeon), summing to 6.5 min.", "r²SCAN single point, 21 runs (spin-polarised, light settings): from 7 s (24 atoms, 54 k-points) to 3.2 min (48 atoms, 48 k-points) on 16 vCPUs (Intel Xeon), summing to 8.6 min.", "r²SCAN relaxation, 15 runs: from 11 s (12 atoms, 288 k-points, 2 steps) to 4.4 min (24 atoms, 270 k-points, spin-polarised, 7 steps) on 16 vCPUs, summing to 19 min.", "r²SCAN single point with band energies, 4 runs (24 atoms, spin-polarised): from 20 s (48 k-points, bands at 15 k-points) to 61 s (120 k-points, bands at 215 k-points) on 16 vCPUs (Intel Xeon), summing to 2.5 min.", "r²SCAN+SOC single point with band energies (24 atoms, 48 k-points, bands at 15 k-points): 2.3 min on 16 vCPUs (Intel Xeon).", "Together these used 9.1 vCPU-hours."]}}